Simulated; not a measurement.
{"formula": "NaLaMo2O8", "space_group": "I-4", "property": "effective masses", "method": {"name": "r²SCAN without spin–orbit coupling or phonons, as the bare bands' conductivity masses, averaged over each edge's carriers at 300 K", "program": "The DFT code and BoltzTraP2 26.3.1", "known_error": "We have no test on bands as narrow as its holes', whose masses depend strongly on the functional, and whose real carriers often hop as small polarons, while in our tests the electrons' masses of 12 semiconductors were 8% off HSE06's."}, "notes": ["A carrier's mass is the harmonic mean over directions.", "The distance to the next band is the least at one k-point, among the states within 0.1 eV of the edge.", "Coordinates of k are in the reciprocal axes of the conventional cell.", "The remaining notes are on the crystal's structure and ground state.", "In a wide-gap oxide of Ti, V, Nb, Ta, Mo or W, the gap in r²SCAN is typically 0 to 15% below the measured edge of absorption, by our tests."], "structure": {"cell": {"a": 5.343, "c": 11.607}, "sites": [["Na", "2a", 0, 0, 0], ["La", "2c", 0, 0.5, 0.25], ["Mo", "2b", 0, 0, 0.5], ["Mo", "2d", 0, 0.5, 0.75], ["O", "8g", 0.1421, 0.2351, 0.4142], ["O", "8g", 0.1464, 0.7392, 0.8321]], "relaxed_in": "r²SCAN", "starting_structure": "a calculated one from the Alexandria database"}, "values": {"electron_mass_mₑ": 3.0, "electron_masses_by_direction_mₑ": {"in the ab plane": 2.1, "along c": 25}, "electron_density_of_states_mass_mₑ": 3.4, "effective_density_of_conduction_states_at_300_K_per_cm3": 1.6e+20, "conduction_bottom_at": "zone-boundary point k = (0, 0, 1)", "distance_to_the_next_conduction_band_eV": 0.18, "hole_mass_mₑ": 3.7, "hole_masses_by_direction_mₑ": {"in the ab plane": 2.6, "along c": 20}, "hole_density_of_states_mass_mₑ": 7.7, "effective_density_of_valence_states_at_300_K_per_cm3": 5.3e+20, "valence_top_at": "Γ", "distance_to_the_next_valence_band_eV": 0.0}, "ground_state": {"method": "r²SCAN", "program": "dft", "energy_above_hull_meV_per_atom": 0, "magnetic_order": "none"}, "notes_on_the_results": {"notes": ["Two bands meet at the valence top, to within 5 meV."]}, "run_times": {"this_property": ["r²SCAN single point with band energies, 2 runs (12 atoms, 75 k-points): 6 s (bands at 1 k-point) and 17 s (bands at 67 k-points) on 4 vCPUs.", "r²SCAN single point with band energies, 4 runs (12 atoms, 75 k-points): from 6 s (bands at 171 k-points) to 15 s (bands at 320 k-points) on 16 vCPUs, summing to 50 s.", "BoltzTraP2, band interpolation and Boltzmann transport (12 atoms, 8 bands, 501 irreducible k-points): 12 s on 4 vCPUs (Intel Xeon).", "Together these used 16 vCPU-minutes."]}}